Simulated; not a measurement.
{"formula": "Sc8Fe2Ga", "space_group": "C2/m", "property": "altermagnetism and spin splitting", "method": {"name": "r²SCAN", "program": "dft", "known_error": "Its classing of a given order agreed with a second analysis for all 137 antiferromagnets in our tests, so it is as sure as the calculated order and structure."}, "notes": ["The remaining notes are on the crystal's structure and ground state.", "r²SCAN puts the magnetic metals Cr, Fe and Co too low in energy beside many of their compounds, so one that has been made can seem unstable, most of all where that element is among its competing phases.", "r²SCAN can give a metal moments that are too large, or that the real one lacks, and can choose the wrong order."], "structure": {"cell": {"a": 8.138, "b": 12.235, "c": 4.861, "beta": 105.71}, "sites": [["Sc", "4g", 0, 0.2384, 0], ["Sc", "4i", 0.3786, 0, 0.1923], ["Sc", "8j", 0.1983, 0.1335, 0.5871], ["Fe", "4h", 0, 0.3155, 0.5], ["Ga", "2a", 0, 0, 0]], "relaxed_in": "r²SCAN", "starting_structure": "a calculated one from the Alexandria database"}, "values": {"is_altermagnet": false, "largest_spin_moment_within_a_sphere_μB": 1.88}, "ground_state": {"method": "r²SCAN", "program": "dft", "energy_above_hull_meV_per_atom": 146, "magnetic_order": "antiferromagnetic"}, "notes_on_the_results": {"notes": ["In the calculated order, spins are parallel out to 4.51 Å, and opposed in all of the Fe–Fe pairs at 4.86 Å and in all at 5.66 Å. The real crystal's pattern can be another.", "It isn't an altermagnet, since a translation takes one spin's atoms to the other's, which makes the two spins' bands the same at every k-point. None of the orders that were searched is one."]}}